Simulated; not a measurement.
{"formula": "Zr2NiPdSn2", "space_group": "Pm", "property": "relaxed structure and formation energy", "method": {"name": "r²SCAN", "program": "dft", "known_error": "On alloys and other crystals with few anions or none in our tests, it missed measured formation enthalpies by 0.05 eV per atom and volumes by 1.5% on average. Its competing phases and elements may have used any of our builds. Put on one zero, their energies agreed within 0.13 meV per atom in nine of ten, but about one magnetic run in fifty ended in another state."}, "notes": ["A learned potential took the relaxation's first steps, and DFT finished it. No distortion of lower symmetry was looked for, except any that an order of spins or orbitals brings, so the crystal may be unstable against one.", "The values with spin–orbit coupling rest on a further run, with no atom moved. All the others leave it out.", "The hull is built from a list of measured and predicted phases of these elements, in the same method. Most of those were relaxed by a learned potential and then loosely by DFT, which in a few left the potential's cell as it was.", "In our tests the cohesive energies of 22 transition metals missed by 0.4 eV per atom on average, and a compound carries its elements' errors in proportion.", "A label such as Zr1 counts that element's sites, in the structure's order.", "Our list of phases has no other structure of this formula, so none was compared.", "In an intermetallic compound, boride, carbide or silicide of a transition metal, the gap in r²SCAN can be too wide as well as too narrow."], "caution": "Some of these results are doubtful; see the notes after them.", "structure": {"cell": {"a": 7.651, "b": 4.408, "c": 14.629, "beta": 99.86}, "sites": [["Zr", "1a", 0, 0, 0], ["Zr", "1a", 0.2418, 0, 0.7486], ["Zr", "1a", 0.4896, 0, 0.4895], ["Zr", "1a", 0.7511, 0, 0.2488], ["Zr", "1b", 0.2361, 0.5, 0.2468], ["Zr", "1b", 0.4826, 0.5, 0.9946], ["Zr", "1b", 0.7398, 0.5, 0.7447], ["Zr", "1b", 0.9898, 0.5, 0.4891], ["Ni", "1a", 0.0559, 0, 0.1852], ["Ni", "1a", 0.3019, 0, 0.9342], ["Ni", "1a", 0.8049, 0, 0.43], ["Ni", "1b", 0.3021, 0.5, 0.4294], ["Pd", "1a", 0.5522, 0, 0.6812], ["Pd", "1b", 0.0531, 0.5, 0.682], ["Pd", "1b", 0.5551, 0.5, 0.1842], ["Pd", "1b", 0.8046, 0.5, 0.9346], ["Sn", "1a", 0.1186, 0, 0.3701], ["Sn", "1a", 0.3619, 0, 0.1207], ["Sn", "1a", 0.6102, 0, 0.8729], ["Sn", "1a", 0.8644, 0, 0.6132], ["Sn", "1b", 0.1211, 0.5, 0.8729], ["Sn", "1b", 0.3623, 0.5, 0.6129], ["Sn", "1b", 0.6169, 0.5, 0.3729], ["Sn", "1b", 0.8735, 0.5, 0.1239]], "relaxed_in": "r²SCAN", "before_relaxation": {"source": "a calculated one from the Open Quantum Materials Database", "space_group": "Pm", "cell": {"a": 7.696, "b": 4.434, "c": 14.717, "beta": 99.87}, "sites": [["Zr", "1a", 0, 0, 0], ["Zr", "1a", 0.2423, 0, 0.7486], ["Zr", "1a", 0.489, 0, 0.4895], ["Zr", "1a", 0.7503, 0, 0.2488], ["Zr", "1b", 0.2352, 0.5, 0.2468], ["Zr", "1b", 0.4828, 0.5, 0.9946], ["Zr", "1b", 0.7401, 0.5, 0.7448], ["Zr", "1b", 0.9893, 0.5, 0.4893], ["Ni", "1a", 0.0552, 0, 0.1852], ["Ni", "1a", 0.3022, 0, 0.9341], ["Ni", "1a", 0.8043, 0, 0.4302], ["Ni", "1b", 0.3014, 0.5, 0.4295], ["Pd", "1a", 0.5524, 0, 0.6812], ["Pd", "1b", 0.0534, 0.5, 0.682], ["Pd", "1b", 0.5543, 0.5, 0.1843], ["Pd", "1b", 0.8048, 0.5, 0.9346], ["Sn", "1a", 0.1178, 0, 0.3702], ["Sn", "1a", 0.3613, 0, 0.1206], ["Sn", "1a", 0.6106, 0, 0.8729], ["Sn", "1a", 0.8645, 0, 0.6133], ["Sn", "1b", 0.1213, 0.5, 0.8729], ["Sn", "1b", 0.3624, 0.5, 0.613], ["Sn", "1b", 0.6162, 0.5, 0.373], ["Sn", "1b", 0.8728, 0.5, 0.1239]]}}, "values": {"formation_energy_eV_per_atom": -0.797, "energy_above_hull_meV_per_atom": 11, "cohesive_energy_eV_per_atom": 5.24, "band_gap_eV": 0.37, "gap_is_direct": false, "least_direct_gap_eV": 0.46, "density_g_per_cm3": 7.99, "volume_Å3_per_atom": 20.25, "magnetic_order": "none", "formation_energy_with_spin_orbit_eV_per_atom": -0.797, "band_gap_with_spin_orbit_eV": 0.36, "least_direct_gap_with_spin_orbit_eV": 0.45, "dimensions_of_bonding": 3, "is_polar": true, "nearest_neighbours_Å": {"Zr–Ni": 2.61, "Ni–Sn": 2.64, "Zr–Pd": 2.71}, "neighbours": {"Zr1, Zr4 and Zr6": "2 Ni at 2.61 to 2.67 Å, 2 Pd at 2.73 to 2.75 Å and 6 Sn at 3.02 to 3.25 Å", "Zr2": "1 Ni at 2.68 Å, 3 Pd at 2.72 Å and 6 Sn at 3.08 to 3.21 Å", "Zr3 and Zr8": "3 Ni at 2.68 to 2.70 Å, 1 Pd at 2.76 to 2.78 Å and 6 Sn at 3.05 to 3.12 Å", "Zr5": "3 Ni (1 at 2.63 and 2 at 2.67 Å), 1 Pd at 2.75 Å and 6 Sn at 3.04 to 3.17 Å", "Zr7": "4 Pd (3 at 2.71 and 1 at 2.74 Å) and 6 Sn (2 at 3.16, 2 at 3.18 and 2 at 3.19 Å)", "Ni1, Ni2, Ni3 and Ni4": "4 Zr at 2.61 to 2.70 Å and 4 Sn at 2.64 to 2.69 Å", "Pd1, Pd2, Pd3 and Pd4": "4 Zr at 2.71 to 2.78 Å and 4 Sn at 2.72 to 2.76 Å", "Sn1": "4 Ni (1 at 2.67, 2 at 2.68 and 1 at 2.69 Å) and 6 Zr (1 at 3.06, 3 at 3.07 and 2 at 3.08 Å)", "Sn2, Sn5 and Sn8": "2 Ni at 2.67 to 2.69 Å, 2 Pd at 2.73 to 2.75 Å and 6 Zr at 3.02 to 3.25 Å", "Sn3, Sn4 and Sn6": "1 Ni at 2.64 to 2.66 Å, 3 Pd at 2.72 to 2.76 Å and 6 Zr at 3.08 to 3.23 Å", "Sn7": "3 Ni (1 at 2.68 and 2 at 2.69 Å), 1 Pd at 2.72 Å and 6 Zr at 3.05 to 3.17 Å"}, "lowest_mixture_of_other_formulas": [{"formula": "ZrNiSn", "space_group": "F-43m", "share_of_atoms": 0.5, "formation_energy_eV_per_atom": -0.754, "structure_is_from": "the Materials Project"}, {"formula": "ZrPdSn", "space_group": "F-43m", "share_of_atoms": 0.5, "formation_energy_eV_per_atom": -0.863, "structure_is_from": "the Materials Project"}], "energy_above_that_mixture_meV_per_atom": 11}, "notes_on_the_results": {"notes": ["With a gap as narrow as this crystal's, r²SCAN can put the wrong valley lowest, as it does in Ge.", "The formation energy is relative to ω-Zr (lower in r²SCAN than its usual form), ferromagnetic fcc Ni, fcc Pd (ferromagnetic in r²SCAN, unlike the real metal; the moments lower that metal by about 10 meV per Pd atom) and grey Sn.", "No moments survive from a start with parallel spins.", "The band gap is indirect, from Γ to the zone-boundary point k = (0.5, 0.5, −0.5). The least direct gap lies at Γ. Here k is in the reciprocal axes of the conventional cell."]}, "run_times": {"relaxation_and_ground_state": ["The learned potential PET-OMat, first guess at the structure, which DFT may not use (24 atoms): 8 s on 4 vCPUs (Intel Xeon).", "r²SCAN single point, 3 runs (24 atoms): from 34 s (30 k-points, light settings) to 72 s (18 k-points, spin-polarised) on 4 vCPUs (AMD EPYC), summing to 2.4 min.", "r²SCAN single point, 3 runs (24 atoms): from 18 s (30 k-points, spin-polarised, light settings) to 33 s (96 k-points) on 16 vCPUs (AMD EPYC), summing to 79 s.", "r²SCAN relaxation (24 atoms, 40 k-points, 4 steps): 33 s on 16 vCPUs (AMD EPYC).", "r²SCAN single point with band energies, 2 runs (24 atoms, 60 k-points): 25 s (bands at 10 k-points) and 64 s (bands at 92 k-points) on 16 vCPUs (AMD EPYC).", "r²SCAN+SOC single point with band energies (24 atoms, 30 k-points, bands at 12 k-points): 74 s on 16 vCPUs (AMD EPYC).", "Together these used 84 vCPU-minutes."]}}